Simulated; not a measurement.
{"formula": "NH4SmHP3O10", "space_group": "P-1", "property": "refractive index and optical absorption", "method": {"name": "r²SCAN+rVV10 by independent particles, moved to HSE06's gap, without excitons, local fields, phonons or spin–orbit coupling", "program": "our DFT code"}, "notes": ["Local fields would lower the index and the absorption most for light polarised perpendicular to its layers. In our tests on four layered semiconductors, that index less the one within the layers was 0.2 to 0.6 too high, so a large birefringence may be half the real one, and a small one many times too small or of the wrong sign. The 4f electrons of Sm are held in the core, so every transition from or to them is missing, and the real crystal can absorb light below these onsets.", "The onsets share the error of HSE06's gap. In our tests on 19 crystals other than halides to which it gave over 6 eV, HSE06 missed the measured gap, mostly an edge of absorption, by 0.65 eV on average, and was usually too narrow.", "The remaining notes are on the crystal's structure and ground state.", "Sm is calculated as trivalent, with its 4f electrons held in the core, so their moment and levels are left out. Its PAW file is pslibrary's, regenerated with an added f projector that was set by agreement with VASP.", "Sm's empty 4f level may really lie below the conduction band, and narrow the gap.", "The gap in r²SCAN+rVV10 is usually too narrow, unless a real 4f level lies inside it."], "structure": {"cell": {"a": 6.961, "b": 7.674, "c": 8.558, "alpha": 73.13, "beta": 73.71, "gamma": 82.53}, "sites": [["N", "2i", 0.1982, 0.2159, 0.0295], ["H", "2i", 0.106, 0.2478, 0.9499], ["H", "2i", 0.1486, 0.1047, 0.1274], ["H", "2i", 0.1955, 0.321, 0.0818], ["H", "2i", 0.3101, 0.6948, 0.0787], ["H", "2i", 0.3439, 0.194, 0.9609], ["Sm", "2i", 0.2283, 0.1308, 0.5072], ["P", "2i", 0.145, 0.5347, 0.6401], ["P", "2i", 0.3275, 0.806, 0.3416], ["P", "2i", 0.3278, 0.7266, 0.8139], ["O", "2i", 0.0436, 0.3486, 0.3358], ["O", "2i", 0.1331, 0.9265, 0.3698], ["O", "2i", 0.13, 0.3333, 0.6783], ["O", "2i", 0.1978, 0.8915, 0.7556], ["O", "2i", 0.2514, 0.6405, 0.0087], ["O", "2i", 0.2759, 0.5982, 0.4493], ["O", "2i", 0.2827, 0.5602, 0.7508], ["O", "2i", 0.4121, 0.7986, 0.1625], ["O", "2i", 0.4503, 0.2535, 0.2411], ["O", "2i", 0.4644, 0.8669, 0.4246]], "relaxed_in": "r²SCAN+rVV10", "starting_structure": "a measured one from the Crystallography Open Database"}, "values": {"refractive_index_at_long_wavelengths": 1.61, "electronic_permittivity": 2.6, "refractive_index_at_589_nm": 1.62, "refractive_index_at_589_nm_by_polarisation": {"at 40° from b": 1.61, "at 28° from a": 1.63, "at 44° from c": 1.63}, "birefringence_at_long_wavelengths": 0.016, "birefringence_at_589_nm": 0.017, "abbe_number": 80, "onset_of_direct_absorption_at_1_per_μm_eV": 8.2, "onset_above_band_gap_eV": 0.71, "onset_of_direct_absorption_at_10_per_μm_eV": 8.68, "direct_absorption_at_589_nm_per_μm": 0, "efficiency_of_an_ideal_solar_cell_0.5_μm_thick_by_direct_absorption_percent": 0.0}, "ground_state": {"method": "r²SCAN+rVV10", "program": "our DFT code", "energy_above_hull_meV_per_atom": 0, "magnetic_order_without_4f_moments": "none"}, "notes_on_the_results": {"notes": ["Every transition is moved up by 1.28 eV, which makes the least direct gap 7.61 eV, as in HSE06. The band gap in HSE06 is 7.49 eV, and without phonons nothing is absorbed between the two.", "The transition across r²SCAN+rVV10's least direct gap, at Γ, is weak: its Kane energy 2|p|²/m is 0.04 eV, as a mean over polarisations. That is summed over the 2 transitions within about 0.03 eV of the lowest. The first transition at that point whose mean Kane energy is 1 eV or more lies 1.17 eV higher.", "Direct absorption that is under 1 per μm, but can still matter in a thick piece, begins at the least direct gap of 7.61 eV.", "Some polarisation reaches 1 per μm at 8.04 eV, and at 8.36 eV all of them do, a spread of 0.32 eV. The first polarisation lies at 28° from a and the last at 3° from b, 77° apart.", "Up to 15 eV, the mean ε₂, smoothed, has a peak of 3.4 at 12.0 eV."], "on_the_method": {"known_error": "We have no test with 4f electrons held in the core, and in our tests on 54 other crystals with direct gaps over 1.2 eV, it missed the refractive index measured below the gap by 3% on average."}}, "run_times": {"this_property": ["Our DFT code, HSE06 single point with band energies (40 atoms, 12 k-points, bands at 4 k-points): 3.2 min on 16 vCPUs (AMD EPYC).", "Our DFT code, r²SCAN+rVV10 single point with independent-particle optics, 2 runs (40 atoms, 45 k-points): 24 s (1 k-point for the optics, 82 empty bands) and 6.3 min (116 empty bands) on 16 vCPUs (AMD EPYC).", "Together these used 2.7 vCPU-hours."]}}